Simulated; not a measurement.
{"formula": "Ba3TiSn2O9", "space_group": "P-3m1", "property": "band gap under pressure", "method": {"name": "r²SCAN, from cells of slightly less and more volume with the shape and atoms relaxed, at 0 K", "program": "dft", "known_error": "In our tests of r²SCAN on nine mostly stiff crystals without moments, the gap's dE/d ln V was on average 1.0 eV from the measured one and its dE/dP 7 meV per GPa, though a soft crystal's error per GPa can be many times that."}, "notes": ["The slopes leave out spin–orbit coupling, which can change them.", "The remaining notes are on the crystal's structure and ground state.", "In a wide-gap oxide of Ti, V, Nb, Ta, Mo or W, the gap in r²SCAN is typically 0 to 15% below the measured edge of absorption, by our tests."], "caution": "Some of these results are doubtful; see the notes after them.", "structure": {"cell": {"a": 5.777, "c": 7.077}, "sites": [["Ba", "1a", 0, 0, 0], ["Ba", "2d", "1/3", "2/3", 0.3347], ["Ti", "1b", 0, 0, 0.5], ["Sn", "2d", "1/3", "2/3", 0.829], ["O", "3e", 0.5, 0, 0], ["O", "6i", 0.1626, 0.8374, 0.6613]], "relaxed_in": "r²SCAN", "starting_structure": "a calculated one from the Alexandria database"}, "values": {"gap_slope_with_pressure_meV_per_GPa": null, "gap_slope_with_log_volume_eV": null, "least_direct_gap_slope_with_log_volume_eV": null, "hydrostatic_bulk_modulus_GPa": 166}, "ground_state": {"method": "r²SCAN", "program": "dft", "energy_above_hull_meV_per_atom": 0, "band_gap_eV": 3.3, "band_gap_with_spin_orbit_eV": 3.3, "magnetic_order": "none"}, "notes_on_the_results": {"notes": ["With 2% less and more volume (steps of 0.02 in ln V), and the shape and atoms relaxed, the pressure changes by +3.47 and −3.16 GPa, which is a bulk modulus of 166 GPa. Each 1% of volume changes a by 0.33% and c by 0.33%.", "The r²SCAN gap changes by +173 meV when squeezed and by −201 meV when stretched. Those make no single slope. The squeezed side alone gives a dE/d ln V of −8.63 eV and the stretched side −10.04, and neither counts as a result.", "The least direct gap changes by +102 meV when squeezed and by −198 meV when stretched. Those make no single slope. The squeezed side alone gives a dE/d ln V of −5.10 eV and the stretched side −9.91, and neither counts as a result."]}, "run_times": {"this_property": ["r²SCAN relaxation in a fixed cell, 5 runs (15 atoms, 243 k-points): from 9 s (2 steps) to 12 s (4 steps) on 16 vCPUs (AMD EPYC), summing to 54 s.", "r²SCAN single point with band energies, 3 runs (15 atoms, 4×4×4 k-mesh, bands at 36 k-points): 13 to 15 s each on 4 vCPUs (AMD EPYC), summing to 42 s.", "Together these used 17 vCPU-minutes."]}}